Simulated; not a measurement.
{"material": "amorphous SiO₂/largely crystalline HfO₂ with an oxide layer of 75% Sc and 25% C", "family": "dipole layers between amorphous silica and largely crystalline hafnia", "design": {"dopant": "Sc", "codopant": "C", "share": 25}, "added_cations_1e14_per_cm2": {"C": 1.81, "Sc": 5.44}, "method": "Learned potentials made this structure. NEP89 quenched the two films, and PET-MAD relaxed them, and then, with every mass set to 25 u, melted the middle of the stack at 5000 K, held it at 3200 K for 4.5 ps, cooled it to 1400 K in 9 ps and then to 100 K, and relaxed it. r²SCAN at 500 eV (PAW, Γ point, dipole correction) then relaxed it for up to 12 steps, towards 0.12 eV/Å. Atoms tagged 0 stayed where the potentials put them, and those tagged 2 moved as one body. The undoped stacks' and crystalline oxides' values were calculated beforehand in the DFT code, with the same PAW files. A threshold shift is the vacuum step of a blank, which is the same stack with a layer of HfO₂, less this stack's. In trials with C alone, no chain of bonds joined the silica to the hafnia in 12 of 16 cells. The shift of such a cell is that of two separate faces with the oxide between them, and not of a bonded gate stack. About half of the carbon was free CO₂.", "check_against_measurements": "This method missed its check: for six elements, differences between mean shifts were 0.32 V off, where 0.25 was allowed and predicting no change gives 0.44. That supports a large change's direction, and not its size. The other quantities are unchecked. No measured shift was compared for C. Measured with Sc alone, in other stacks: −0.05 V for a whole film of its oxide, with fixed charge taken out (Adachi et al., ECS Transactions 11(4), 157, 2007).", "limits": "There is no silicon channel, gate metal or fixed charge, and the layer was put at the interface by hand. The potentials have no explicit long-range electrostatics. PET-MAD's energies favour large dipoles more than r²SCAN's do, so it probably exaggerates differences between layers. The slab's free faces can set its gap. The melt's height is fixed by an assumed volume for each oxide, which the added thickness mostly repeats.", "note": "This is one small glass. Its step scatters from glass to glass by 0.6 to 1.2 V, depending on the layer, so only the mean of many is a prediction. A state's shares are as the DFT code divides it among the atoms, and another division would give other shares.", "zero_of_the_shifts": "The blank only adds HfO₂ to HfO₂, which should shift nothing, yet its vacuum step lies 0.26 ± 0.05 V from that of the stack with no layer, for an unknown cause. So the zero of these shifts is unsure by about that much, and those from the blank were mostly more negative than the measured ones. This layer's mean shift is negative from the blank and positive from the stack with no layer, so the calculation doesn't show which way it moves a threshold.", "threshold_shift_of_all_cells_V": {"mean": -0.112, "standard_error": 0.085, "cells": 128, "mean_from_the_stack_with_no_layer": 0.152}, "r2SCAN": {"vacuum_step_hafnia_less_silica_eV": -0.791, "slab_gap_eV": 3.931, "highest_filled_state_shares": {"Si": 0.0, "O": 0.96, "Hf": 0.04, "C": 0.0, "Sc": 0.0}, "lowest_empty_state_shares": {"Si": 0.0, "O": 0.45, "Hf": 0.53, "C": 0.0, "Sc": 0.02}, "threshold_shift_V": -0.825, "largest_force_left_eV_per_angstrom": 0.073, "dopants": {"C": {"effective_coordination_number": 2.86, "oxygen_bond_angstrom": 1.276, "share_of_its_oxygens_on_Si": 0.0, "share_of_its_oxygens_on_Hf": 0.67}, "Sc": {"effective_coordination_number": 4.54, "oxygen_bond_angstrom": 2.052, "share_of_its_oxygens_on_Si": 0.17, "share_of_its_oxygens_on_Hf": 0.78}}, "Si_O_Si_bridges": 45, "oxygens_on_one_Si": 6, "O_O_bonds": 0}, "structure_from_the_learned_potentials": {"cell_angstrom": [10.5, 10.5, 29.0], "elements": "Si O Si O O O O O O Si O O O O Si Si O Si O Si O O O O Si O Si Si O O Si O O Si Si Si O O O Si O Si O O O Si Si Si Si O O O O O O O O O O O Si Si O O Si O O Si O O O O Hf O O O O O O O O O O O Hf Hf Hf O Hf O O O O O Hf Hf O O Hf O Hf O O O Hf O O O O Hf Hf O O Hf O O O O Hf Hf O O Hf Hf O O Hf O O Hf O O O Hf Hf O O O Hf O Hf O Hf O C O O Sc O Sc O O Sc Sc O O O O O O O Sc O C Sc", "tags": "111010101100101011100001100001100000100110101101111001101110001000011100111121222112111212221112212122221211222122212111211211122111122112212222111111111111111111111", "positions_angstrom": [[2.329, 8.916, 11.225], [1.344, 2.572, 10.61], [10.444, 0.173, 11.421], [9.895, 1.526, 6.117], [6.621, 2.728, 12.144], [2.95, 8.216, 5.395], [0.334, 1.286, 12.622], [3.954, 6.67, 8.82], [9.454, 3.248, 11.97], [0.543, 2.836, 12.028], [7.539, 0.433, 5.348], [5.524, 9.154, 5.32], [1.483, 7.55, 11.588], [8.316, 4.594, 7.76], [6.807, 8.97, 10.915], [4.426, 3.384, 8.643], [9.526, 4.503, 18.752], [7.228, 4.544, 8.908], [10.042, 0.939, 10.047], [0.412, 2.685, 6.66], [1.203, 8.597, 7.306], [1.874, 0.763, 8.284], [1.94, 2.366, 6.244], [7.355, 5.996, 9.626], [8.152, 6.27, 11.017], [10.326, 4.081, 6.095], [7.068, 9.426, 5.79], [8.041, 10.284, 8.39], [0.317, 2.795, 8.289], [3.134, 8.839, 9.871], [2.951, 4.258, 13.564], [9.375, 7.399, 7.34], [2.1, 6.208, 6.889], [9.219, 7.242, 5.723], [4.06, 9.236, 6.049], [2.875, 1.327, 7.094], [1.48, 3.69, 12.992], [3.12, 4.274, 8.314], [8.546, 5.795, 5.398], [7.892, 3.583, 11.597], [5.659, 8.38, 9.932], [1.636, 7.568, 6.116], [7.816, 7.782, 11.39], [5.764, 4.244, 8.289], [7.742, 3.454, 9.987], [5.008, 2.658, 11.737], [8.265, 1.59, 6.225], [4.344, 8.209, 9.039], [0.557, 6.838, 10.439], [4.649, 3.046, 10.203], [7.61, 10.037, 9.944], [0.289, 7.352, 5.19], [3.415, 0.221, 6.05], [9.778, 6.042, 10.978], [1.378, 10.156, 10.961], [9.588, 9.929, 8.054], [7.647, 5.132, 12.056], [4.52, 1.152, 11.951], [6.258, 9.46, 12.355], [7.849, 1.303, 7.804], [10.303, 8.498, 8.104], [2.657, 5.803, 8.364], [1.467, 5.944, 9.463], [7.112, 9.356, 7.422], [8.732, 4.411, 6.216], [4.313, 8.902, 7.601], [8.168, 8.371, 5.189], [0.852, 1.677, 9.302], [9.626, 9.717, 12.403], [10.463, 8.116, 9.642], [4.19, 2.051, 7.74], [7.878, 3.098, 5.724], [5.264, 0.314, 16.47], [6.823, 3.385, 19.288], [2.562, 7.682, 18.352], [10.458, 6.826, 17.811], [0.738, 4.248, 23.81], [6.227, 0.096, 14.714], [4.239, 4.249, 23.81], [0.739, 9.498, 23.811], [9.491, 1.839, 21.801], [4.191, 0.922, 20.08], [5.334, 7.598, 18.912], [7.739, 9.496, 23.81], [10.176, 10.399, 14.255], [9.784, 0.011, 18.932], [6.917, 8.522, 18.3], [4.24, 9.497, 23.811], [2.487, 6.158, 19.492], [5.99, 9.814, 21.991], [5.988, 1.841, 21.801], [9.49, 9.814, 21.99], [7.809, 5.455, 20.269], [6.524, 0.078, 18.146], [9.359, 6.599, 19.379], [2.488, 8.347, 23.382], [4.236, 7.057, 23.748], [8.834, 9.025, 15.035], [9.49, 3.097, 23.383], [8.774, 8.763, 19.221], [4.24, 5.682, 22.28], [7.742, 4.248, 23.811], [7.742, 7.055, 23.751], [4.241, 1.807, 23.758], [8.738, 3.12, 19.98], [2.489, 4.566, 21.992], [5.001, 2.097, 17.513], [3.679, 9.773, 17.118], [9.49, 4.561, 21.988], [5.99, 3.097, 23.384], [9.49, 8.346, 23.382], [7.871, 1.01, 20.129], [0.74, 7.055, 23.755], [4.241, 0.435, 22.285], [2.484, 7.093, 21.797], [0.41, 9.958, 17.412], [0.74, 1.806, 23.757], [2.305, 4.731, 18.013], [6.044, 5.598, 19.07], [4.616, 10.367, 13.399], [2.491, 1.844, 21.803], [3.144, 3.874, 15.125], [0.626, 3.6, 17.994], [2.49, 3.099, 23.386], [9.111, 1.588, 15.11], [0.849, 0.261, 20.119], [2.287, 1.563, 19.687], [5.991, 4.564, 21.993], [5.99, 7.09, 21.799], [5.993, 1.564, 19.417], [4.271, 5.453, 20.133], [1.103, 3.102, 19.88], [7.622, 6.656, 18.125], [7.741, 0.432, 22.284], [0.739, 5.684, 22.281], [0.775, 1.548, 15.199], [4.685, 8.358, 14.379], [7.74, 1.805, 23.753], [0.741, 0.434, 22.284], [0.668, 5.946, 20.22], [7.742, 5.681, 22.282], [9.493, 7.09, 21.799], [5.99, 8.347, 23.381], [2.491, 9.818, 21.994], [10.171, 2.196, 15.494], [1.294, 9.486, 14.872], [9.621, 1.981, 18.511], [2.851, 7.592, 13.965], [10.22, 3.292, 16.098], [4.144, 7.727, 17.03], [10.207, 7.224, 15.128], [6.131, 8.636, 16.489], [3.853, 3.801, 16.9], [6.658, 8.582, 14.459], [2.989, 5.828, 13.292], [3.749, 0.782, 15.021], [2.634, 7.191, 15.86], [4.177, 3.608, 12.721], [3.165, 9.167, 12.556], [8.056, 7.029, 14.515], [5.027, 5.336, 17.371], [2.161, 0.368, 16.251], [2.092, 1.964, 17.691], [9.077, 7.667, 14.889], [1.009, 7.974, 16.754]]}, "structure_after_r2SCAN": {"cell_angstrom": [10.5, 10.5, 29.0], "elements": "Si O Si O O O O O O Si O O O O Si Si O Si O Si O O O O Si O Si Si O O Si O O Si Si Si O O O Si O Si O O O Si Si Si Si O O O O O O O O O O O Si Si O O Si O O Si O O O O Hf O O O O O O O O O O O Hf Hf Hf O Hf O O O O O Hf Hf O O Hf O Hf O O O Hf O O O O Hf Hf O O Hf O O O O Hf Hf O O Hf Hf O O Hf O O Hf O O O Hf Hf O O O Hf O Hf O Hf O C O O Sc O Sc O O Sc Sc O O O O O O O Sc O C Sc", "tags": "111010101100101011100001100001100000100110101101111001101110001000011100111121222112111212221112212122221211222122212111211211122111122112212222111111111111111111111", "positions_angstrom": [[2.386, 8.928, 11.241], [1.328, 2.532, 10.632], [10.471, 0.088, 11.368], [9.895, 1.526, 6.117], [6.576, 2.731, 12.154], [2.95, 8.216, 5.395], [0.338, 1.155, 12.609], [3.954, 6.67, 8.82], [9.43, 3.134, 11.99], [0.522, 2.726, 12.062], [7.539, 0.433, 5.348], [5.524, 9.154, 5.32], [1.563, 7.534, 11.53], [8.316, 4.594, 7.76], [6.839, 8.913, 10.863], [4.426, 3.384, 8.643], [9.609, 4.016, 18.839], [7.238, 4.519, 8.917], [10.038, 0.913, 10.037], [0.412, 2.685, 6.66], [1.203, 8.597, 7.306], [1.874, 0.763, 8.284], [1.94, 2.366, 6.244], [7.402, 5.957, 9.653], [8.193, 6.227, 11.044], [10.326, 4.081, 6.095], [7.068, 9.426, 5.79], [8.041, 10.284, 8.39], [0.317, 2.795, 8.289], [3.364, 8.884, 10.007], [2.893, 4.172, 13.621], [9.375, 7.399, 7.34], [2.1, 6.208, 6.889], [9.219, 7.242, 5.723], [4.06, 9.236, 6.049], [2.875, 1.327, 7.094], [1.449, 3.524, 13.072], [3.12, 4.274, 8.314], [8.546, 5.795, 5.398], [7.884, 3.528, 11.608], [5.811, 8.263, 9.795], [1.636, 7.568, 6.116], [7.814, 7.731, 11.437], [5.764, 4.244, 8.289], [7.732, 3.416, 9.992], [4.959, 2.687, 11.764], [8.265, 1.59, 6.225], [4.416, 8.189, 9.028], [0.58, 6.83, 10.435], [4.643, 2.992, 10.194], [7.65, 10.014, 9.944], [0.289, 7.352, 5.19], [3.415, 0.221, 6.05], [9.822, 6.033, 11.025], [1.394, 10.101, 10.836], [9.588, 9.929, 8.054], [7.694, 5.083, 12.07], [4.453, 1.211, 12.108], [6.202, 9.443, 12.234], [7.849, 1.303, 7.804], [10.303, 8.498, 8.104], [2.657, 5.803, 8.364], [1.456, 5.924, 9.443], [7.112, 9.356, 7.422], [8.732, 4.411, 6.216], [4.313, 8.902, 7.601], [8.168, 8.371, 5.189], [0.845, 1.668, 9.304], [9.703, 9.552, 12.313], [10.45, 8.088, 9.634], [4.19, 2.051, 7.74], [7.878, 3.098, 5.724], [5.339, -0.082, 16.519], [6.899, 2.869, 19.363], [2.607, 7.293, 18.491], [10.598, 6.273, 17.882], [0.829, 3.73, 23.851], [6.286, -0.193, 14.737], [4.33, 3.73, 23.851], [0.83, 8.979, 23.852], [9.582, 1.321, 21.842], [4.286, 0.417, 20.123], [5.459, 7.123, 18.876], [7.83, 8.978, 23.851], [10.206, 10.129, 14.205], [9.824, -0.44, 19.038], [7.038, 7.979, 18.177], [4.331, 8.978, 23.852], [2.564, 5.708, 19.561], [6.081, 9.296, 22.032], [6.078, 1.323, 21.842], [9.581, 9.295, 22.031], [7.907, 4.941, 20.311], [6.603, -0.455, 18.172], [9.442, 6.104, 19.42], [2.579, 7.828, 23.422], [4.327, 6.538, 23.789], [8.854, 8.767, 14.958], [9.581, 2.579, 23.424], [8.854, 8.249, 19.191], [4.331, 5.163, 22.321], [7.832, 3.729, 23.852], [7.833, 6.537, 23.792], [4.332, 1.289, 23.799], [8.798, 2.663, 20.045], [2.58, 4.048, 22.033], [5.111, 1.622, 17.604], [3.715, 9.441, 17.2], [9.581, 4.043, 22.029], [6.081, 2.578, 23.425], [9.581, 7.828, 23.423], [7.976, 0.47, 20.156], [0.83, 6.537, 23.796], [4.332, -0.084, 22.326], [2.574, 6.574, 21.838], [0.452, 9.536, 17.477], [0.831, 1.288, 23.798], [2.414, 4.332, 18.028], [6.136, 5.075, 19.106], [4.658, 10.276, 13.404], [2.582, 1.326, 21.844], [3.195, 3.641, 15.12], [0.746, 3.193, 18.074], [2.58, 2.58, 23.426], [9.134, 1.282, 15.101], [0.937, -0.218, 20.162], [2.393, 1.07, 19.719], [6.082, 4.046, 22.034], [6.081, 6.572, 21.84], [6.09, 1.035, 19.458], [4.358, 5.009, 20.172], [1.302, 2.658, 19.919], [7.724, 6.109, 18.131], [7.832, -0.087, 22.324], [0.83, 5.165, 22.322], [0.794, 1.194, 15.259], [4.696, 8.194, 14.182], [7.83, 1.287, 23.794], [0.832, -0.084, 22.325], [0.753, 5.436, 20.269], [7.833, 5.163, 22.322], [9.584, 6.571, 21.84], [6.08, 7.828, 23.422], [2.582, 9.3, 22.035], [10.191, 1.852, 15.553], [1.296, 9.166, 14.831], [9.749, 1.53, 18.624], [2.781, 7.562, 14.021], [10.251, 2.913, 16.207], [4.128, 7.461, 17.182], [10.159, 6.941, 15.261], [6.12, 8.202, 16.412], [3.898, 3.303, 16.902], [6.634, 8.318, 14.376], [2.744, 5.749, 13.44], [3.804, 0.496, 15.142], [2.693, 7.043, 15.918], [4.129, 3.737, 12.644], [3.041, 9.248, 12.652], [8.053, 6.762, 14.51], [5.191, 4.65, 17.459], [2.191, -0.0, 16.291], [2.194, 1.561, 17.707], [9.065, 7.399, 14.911], [1.009, 7.573, 16.865]]}, "run_times": ["melt and quench of 2 cells with the learned potential PET-MAD, 64 runs (165 atoms): 2,082 to 5,912 s each on 4 vCPUs (AMD EPYC, Intel Xeon).", "r²SCAN relaxation, 128 runs (165 atoms): 123 to 1,053 s each on 16 vCPUs (AMD EPYC, Intel Xeon).", "HSE06 single point, 4 runs (165 atoms): 531 to 640 s each on 16 vCPUs (AMD EPYC, Intel Xeon)."]}